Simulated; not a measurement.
{"formula": "C4H14Br2N2", "space_group": "P2_1/c", "property": "orbital make-up of the electronic states", "method": {"name": "r²SCAN+rVV10, with Löwdin's projections of the states", "program": "our DFT code", "known_error": "In our tests on 61 crystals, our DFT code and VASP agreed within 0.05 eV on a centre and 1 point on a share nine times in ten, but another choice of orbitals often changes a share by 10 to 60% of itself, and typically moves a centre by 0.1 eV, or by 0.3 for an early metal's d and 0.7 for a metal's p."}, "notes": ["Our DFT code projects the states on free atoms' orbitals, made orthogonal by Löwdin's method, and our own script averages over energy, so counts and shares are approximate.", "A shell's centre is the mean energy of the middle 80% of its filled states, over all its element's atoms, and its marks are the means around their 10% and 90% points. Its count includes its share of the bonds, so a formally empty shell has one too.", "What a shell has below the lowest energy that is counted, as in the 2s bands of N, O and F, is left out, so its count can be short.", "Energies are from the valence-band top, and states are counted down to −12 eV. A shell may have gaps between its marks, so its centre is a mean and needn't be a level. Weight in a distant band can pull a mark far out, and the centre too.", "The shares of the highest filled and the lowest empty state are means over any states that are degenerate with them. Those within 0.3 eV can differ, since a flatter band nearby can outweigh that state.", "These states are calculated without spin–orbit coupling, which would split Br 4p.", "The remaining notes are on the crystal's structure and ground state.", "In a crystal of molecules, the gap in r²SCAN+rVV10 was typically 35 to 45% narrower than by G₀W₀ in our tests."], "caution": "Some of these results are doubtful; see the notes after them.", "structure": {"cell": {"a": 4.578, "b": 8.494, "c": 11.191, "beta": 93.37}, "sites": [["C", "4e", 0.0775, 0.2021, 0.0713], ["C", "4e", 0.0983, 0.5599, 0.4717], ["H", "4e", -0.0072, 0.5798, 0.8499], ["H", "4e", 0.1848, 0.2582, -0.0023], ["H", "4e", 0.2042, 0.5065, 0.3963], ["H", "4e", 0.2206, 0.7227, 0.8061], ["H", "4e", 0.2419, 0.1701, 0.1419], ["H", "4e", 0.2711, 0.5977, 0.5374], ["H", "4e", 0.268, 0.6384, 0.9424], ["N", "4e", 0.1152, 0.6772, 0.8778], ["Br", "4e", 0.3866, 0.603, 0.1598]], "relaxed_in": "r²SCAN+rVV10", "starting_structure": "a measured one from the Crystallography Open Database"}, "values": {"filled_shells": {"C 2p": {"electrons_per_atom": 3.0, "centre_eV": -4.67, "lower_mark_eV": -8.5, "upper_mark_eV": -2.6}, "H 1s": {"electrons_per_atom": 0.6, "centre_eV": -5.61, "lower_mark_eV": -9.5, "upper_mark_eV": -2.5}, "N 2p": {"electrons_per_atom": 3.9, "centre_eV": -7.53, "lower_mark_eV": -9.2, "upper_mark_eV": -4.5}, "Br 4p": {"electrons_per_atom": 5.7, "centre_eV": -0.46, "lower_mark_eV": -1.0, "upper_mark_eV": -0.2}}, "shares_within_0.3_eV_of_the_valence_band_top_percent": {"Br 4p": 93, "C 2p": 3, "N 2p": 2, "H 1s": 1, "the rest": 1}, "shares_within_0.3_eV_of_the_conduction_band_bottom_percent": {"H 1s": 43, "C 2p": 12, "Br 4p": 1, "N 2p": 1, "the rest": 43}, "shares_of_the_highest_filled_state_percent": {"Br 4p": 88, "C 2p": 6, "H 1s": 3, "N 2p": 3, "the rest": 1}, "shares_of_the_lowest_empty_state_percent": {"H 1s": 41, "C 2p": 14, "N 2p": 1, "Br 4p": 1, "the rest": 43}}, "ground_state": {"method": "r²SCAN+rVV10", "program": "our DFT code", "energy_above_hull_meV_per_atom": 60, "magnetic_order": "none"}, "notes_on_the_results": {"notes": ["The rest of the states lies in shells that aren't named, such as most elements' outer s, or in no orbital, as between the atoms. At the conduction-band bottom it is so large that the named shells are a poor description."]}, "run_times": {"this_property": ["Our DFT code, r²SCAN+rVV10 single point with density of states (44 atoms, 54 k-points, 420-point k-mesh for the density of states): 40 s on 16 vCPUs (AMD EPYC)."]}}